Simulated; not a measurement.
{"formula": "SrLa2Ta2N6", "space_group": "I4/mmm", "property": "Seebeck coefficient against doping and temperature", "of": {"carriers": "electrons"}, "method": {"name": "Boltzmann equation at a constant relaxation time, on HSE06's bands with spin–orbit coupling, as our own script fitted them to its levels and r²SCAN's", "program": "The DFT code and BoltzTraP2 26.3.1", "known_error": "In our tests on 16 doped crystals with gaps under 1 eV in r²SCAN, it missed 66 measured coefficients by 20 μV/K in the median, and nine in ten by under 70. Our checks add no k-points between the lines that a note describes, so a value can occasionally be off by several times what they show, above all where many bands cross near an edge, as in a supercell."}, "notes": ["Each mass is that of one parabolic band with as many electrons and the same conductivity or Seebeck coefficient. Those are of the electrons alone, and count the undoped crystal's own among them.", "While one sign of carrier conducts, the coefficient depends on how the relaxation time changes with energy, and not on its length. The second set of values has scattering in proportion to the density of states, which in doped crystals missed measurements by more, nearly always falling short, and sometimes had the wrong sign.", "The highest power factor is sought among the dopings of 10¹⁷ to 10²¹ per cm³ that give the coefficient the carriers' own sign, and leave the Fermi level within 0.5 eV of the gap.", "Doping only moves the Fermi level in the static crystal's bands, which is crude at 10²¹ per cm³. Phonon drag and polarons are left out, and whether the crystal can be so doped or so heated isn't calculated."], "caution": "Some of these results are doubtful; see the notes after them.", "structure": {"cell": {"a": 4.079, "c": 20.369}, "sites": [["Sr", "2a", 0, 0, 0], ["La", "4e", 0, 0, 0.1794], ["Ta", "4e", 0, 0, 0.3957], ["N", "4e", 0, 0, 0.3021], ["N", "8g", 0, 0.5, 0.0895]], "relaxed_in": "r²SCAN", "starting_structure": "a calculated one, made by putting other elements into a structure from the Materials Project or the Crystallography Open Database and relaxing it with the learned potential PET-OMat"}, "values": {"net_doping_per_cm3": [1e+18, 1e+19, 1e+20, 1e+21], "seebeck_coefficient_microvolt_per_K": {"300 K": [-560, -362, -171, -33], "600 K": [-631, -434, -238, -64], "900 K": [-356, -464, -276, -89]}, "seebeck_coefficient_with_scattering_by_density_of_states_microvolt_per_K": {"300 K": [-509, -316, -148, -29], "600 K": [-605, -410, -219, -57], "900 K": [-304, -444, -260, -80]}, "seebeck_coefficient_by_axis_microvolt_per_K": {"a": {"300 K": [-559, -362, -171, -32], "600 K": [-630, -434, -238, -63], "900 K": [-354, -464, -276, -89]}, "c": {"300 K": [null, null, null, -45], "600 K": [null, null, null, -82], "900 K": [null, -507, -309, -108]}}, "conductivity_over_relaxation_time_1e18_per_ohm_m_s": {"300 K": [0.046, 0.46, 4.5, 46], "600 K": [0.046, 0.46, 4.6, 46], "900 K": [0.093, 0.46, 4.6, 45]}, "conductivity_over_relaxation_time_by_axis_1e18_per_ohm_m_s": {"a": {"300 K": [0.068, 0.68, 6.7, 69], "600 K": [0.068, 0.68, 6.8, 68], "900 K": [0.14, 0.69, 6.8, 67]}, "c": {"300 K": [null, null, null, 1.9], "600 K": [null, null, null, 1.9], "900 K": [null, 0.015, 0.15, 1.9]}}, "undoped_seebeck_coefficient_microvolt_per_K": {"600 K": -153, "900 K": -131}, "undoped_seebeck_coefficient_with_scattering_by_density_of_states_microvolt_per_K": {"600 K": -17, "900 K": -72}, "undoped_seebeck_coefficient_by_axis_microvolt_per_K": {"a": {"600 K": -149, "900 K": -128}, "c": {"600 K": null, "900 K": null}}, "undoped_conductivity_over_relaxation_time_1e18_per_ohm_m_s": {"600 K": 0.003, "900 K": 0.076}, "undoped_conductivity_over_relaxation_time_by_axis_1e18_per_ohm_m_s": {"a": {"600 K": 0.0045, "900 K": 0.11}, "c": {"600 K": null, "900 K": null}}, "undoped_carriers_of_each_sign_per_cm3": {"600 K": 3.8e+16, "900 K": 9.9e+17}, "fermi_level_above_the_conduction_band_bottom_eV": {"300 K": [-0.1, -0.04, 0.03, 0.26], "600 K": [-0.26, -0.14, -0.01, 0.25], "900 K": [-0.39, -0.25, -0.06, 0.25]}, "conductivity_mass_in_electron_masses": {"300 K": [0.62, 0.62, 0.63, 0.61], "600 K": [0.62, 0.62, 0.62, 0.61], "900 K": [0.62, 0.62, 0.62, 0.62]}, "seebeck_mass_in_electron_masses": {"300 K": [1.7, 1.7, 1.6, 1.1], "600 K": [1.5, 1.5, 1.4, 1.1], "900 K": [1.3, 1.3, 1.3, 1.0]}, "highest_power_factor_over_relaxation_time_1e10_W_per_m_K2_s": {"300 K": 13, "600 K": 31, "900 K": 47}, "doping_at_that_power_factor_per_cm3": {"300 K": 1e+20, "600 K": 3e+20, "900 K": 4e+20}, "seebeck_coefficient_at_that_power_factor_microvolt_per_K": {"300 K": -153, "600 K": -157, "900 K": -163}, "gap_of_these_bands_eV": 0.84}, "ground_state": {"method": "r²SCAN", "program": "dft", "energy_above_hull_meV_per_atom": 0, "magnetic_order": "none"}, "notes_on_the_results": {"notes": ["The bands are r²SCAN's, corrected by a fit to HSE06's own levels at 47 k-points. Near the edges the fit misses a point that is left out of it by about 2 meV, on average.", "The bands have a gap of 0.84 eV, against a gap of 0.36 eV in r²SCAN with spin–orbit coupling. HSE06 was made self-consistent on a thin k-mesh, which can widen a narrow gap by about 0.05 eV. HSE06 places f bands only roughly, so these results would be unreliable if the narrow f bands of La lay near a band edge, which this calculation doesn't tell.", "Within 0.3 eV of their bottom, the conduction bands have minima at Γ (one valley), at the zone-boundary point k = (0.5, 0.5, 0) (one valley, 0.01 eV higher) and at the zone-boundary point k = (0, 0, 1) (one valley, 0.08 eV higher). Here k is in the reciprocal axes of the conventional cell. Valleys with a barrier of under 15 meV between them count as one. Where two bands cross, the interpolation can make the crossing look like a valley.", "The sums count the calculated bands' states within 1.2 eV of the band edges, with BoltzTraP2's limit on the Fermi function's argument (fd._FD_XMAX) set to 60. For the second set, our script finds the mean squared velocity at each energy in bins of 0.005 meV, on up to eight randomly shifted k-meshes.", "BoltzTraP2 interpolated the bands from 285 k-points that symmetry leaves distinct, and misses further points near the edges by about 1 meV. The crystal's lattice planes lie up to 10.2 Å apart, so each k-point near a band edge was put on a line of 12 across the zone, at right angles to those planes. As a check, the sums were repeated with lines of half as many, and with a Fourier series that is smoother from one line to the next, each time with other random shifts. That changes the given tables of Seebeck coefficients and conductivities by 1% or less, with a coefficient's size taken as at least 86 μV/K and at most 500. The values along an axis are null wherever it conducts under 2% as well as the best, since the fit's errors of a few meV can exceed the bands' own dispersion along it.", "The undoped crystal's own electrons and holes change the coefficient by 10 μV/K or more up to 10¹⁸ per cm³ at 900 K, and the second set's often at heavier doping and lower temperature too. Those values hang on the gap, and on giving electrons and holes the same relaxation time.", "The undoped values hang on the gap, and the coefficient above all on the assumption that electrons and holes have the same relaxation time. At 600 K they hold only for a perfect crystal, since a real one's defects can outnumber so few carriers. At 300 K so few carriers cross the gap that they aren't given.", "The values without an axis are for grains of all orientations side by side. It can conduct under 5% as well along c as it does at best, so the coefficient there is of little use, and a few carriers of the other sign can set it.", "The remaining notes are on the crystal's structure and ground state.", "In r²SCAN, a gap as narrow as this crystal's is often half the real one, or less."]}, "run_times": {"this_property": ["r²SCAN+SOC single point with band energies, 8 runs (11 atoms, 100 k-points): from 7 s (bands at 6 k-points) to 16 s (bands at 54 k-points) on 16 vCPUs (AMD EPYC), summing to 89 s.", "Gaussian-process model of a hybrid's correction to the bands, 3 runs: 1 s each on 4 vCPUs (Intel Xeon), summing to 3 s.", "HSE06+SOC single point with band energies, 2 runs (11 atoms, 25 k-points, light settings): 59 s (bands at 18 k-points) and 63 s (bands at 23 k-points) on 16 vCPUs (AMD EPYC).", "r²SCAN+SOC single point with band energies (11 atoms, 100 k-points, bands at 109 k-points): 45 s on 16 vCPUs (Intel Xeon).", "BoltzTraP2, band interpolation and Boltzmann transport, 3 runs (11 atoms, 7 bands): from 15 s to 25 s (both of those: 285 irreducible k-points) on 4 vCPUs (AMD EPYC), summing to 63 s.", "BoltzTraP2, band interpolation and search for valleys (11 atoms, 7 bands, 182 irreducible k-points): 12 s on 4 vCPUs (AMD EPYC).", "Together these used 73 vCPU-minutes."]}}